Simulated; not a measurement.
{"formula": "CsTaVS5", "space_group": "P-1", "property": "Bader charges", "method": {"name": "r²SCAN+rVV10, with Bader's analysis of the density", "program": "our DFT code", "known_error": "In our tests on over 100 crystals, our DFT code's and VASP's mean charges of an element differed by 0.01 e in the median, and by about 0.3 e at most, in perchlorates, where our DFT code's match a calculation with all the electrons."}, "notes": ["Sites are numbered by element in the order of the structure's list, and are given only where an element's atoms differ by 0.05 e or more.", "A Bader charge is not an oxidation state: in a salt it's usually smaller, and in an alloy it also counts how the atoms share the space.", "Our own script averages the atoms' charges, and gives any maximum of the density on a bond between two like atoms of a non-metal or metalloid to those atoms.", "The values leave out spin–orbit coupling.", "The remaining notes are on the crystal's structure and ground state.", "Without a U, the gap in r²SCAN+rVV10 of a compound with moments on an open d shell can be several times too narrow.", "r²SCAN+rVV10 can choose the wrong magnetic order, or give one to a crystal that really has none."], "caution": "The crystal's structure or ground state is in some doubt; see the notes after the results.", "values": {"mean_charges_e": {"Cs": 0.84, "Ta": 2.18, "V": 1.56, "S": -0.92}, "charges_of_unlike_sites_e": {"S1": -0.92, "S2": -0.94, "S3": -0.91, "S4": -0.98, "S5": -0.84}, "mean_basin_volumes_Å3": {"Cs": 36.2, "Ta": 12.2, "V": 9.6, "S": 29.4}}, "structure": {"cell": {"a": 7.125, "b": 7.552, "c": 8.992, "alpha": 64.34, "beta": 88.41, "gamma": 71.71}, "sites": [["Cs", "2i", 0.0981, 0.1672, 0.1812], ["Ta", "2i", 0.2574, 0.4647, 0.499], ["V", "2i", 0.4904, 0.5304, 0.1496], ["S", "2i", 0.0815, 0.2474, 0.5275], ["S", "2i", 0.187, 0.6799, 0.2007], ["S", "2i", 0.2726, 0.3624, 0.7974], ["S", "2i", 0.4234, 0.7213, 0.5285], ["S", "2i", 0.4289, 0.7605, 0.877]], "relaxed_in": "r²SCAN+rVV10", "starting_structure": "a calculated one from the Open Quantum Materials Database"}, "ground_state": {"method": "r²SCAN+rVV10", "program": "our DFT code", "energy_above_hull_meV_per_atom": 50, "magnetic_order": "antiferromagnetic", "kind_of_order_is_decided_in_this_method": false}, "notes_on_the_results": {"notes": ["The remaining notes are on the crystal's structure and ground state.", "The magnetic order is undecided, since the lowest states are too close to rank with confidence.", "The gap depends on the order: in r²SCAN+rVV10 and on the same k-points, another state, with a net moment of 1.0 μB per formula unit, has a gap that is 0.11 eV narrower."]}, "run_times": {"this_property": ["Our DFT code, r²SCAN+rVV10 single point with Bader charges (32 atoms, 60 k-points, spin-polarised): 1.8 min on 16 vCPUs (Intel Xeon)."]}}